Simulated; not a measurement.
{"formula": "Sb4SiTe7", "space_group": "P-3m1", "property": "electronic permittivity and Born charges", "method": {"name": "HSE06 perturbation theory, with the ions held, on the structure from r²SCAN+rVV10", "program": "dft", "known_error": "In our tests of HSE06 on 19 crystals without moments, the electronic permittivity was typically 2% from the measured one, and at worst 35% too low."}, "notes": ["The structure's stability wasn't tested in HSE06.", "The remaining notes are on the crystal's structure and ground state.", "Without spin–orbit coupling, a narrow gap in r²SCAN+rVV10 of a compound of Sb, Te, Hg or Tl can be too wide as well as too narrow.", "With spin–orbit coupling a gap in r²SCAN+rVV10 is usually too narrow, so it needn't be nearer the real one than the gap without."], "caution": "Some of these results are doubtful; see the notes after them.", "structure": {"cell": {"a": 4.247, "c": 24.018}, "sites": [["Sb", "2d", "1/3", "2/3", 0.1505], ["Sb", "2d", "1/3", "2/3", 0.417], ["Si", "1a", 0, 0, 0], ["Te", "1b", 0, 0, 0.5], ["Te", "2c", 0, 0, 0.222], ["Te", "2d", "1/3", "2/3", 0.6544], ["Te", "2d", "1/3", "2/3", 0.9339]], "relaxed_in": "r²SCAN+rVV10", "starting_structure": "a calculated one from the Alexandria database"}, "values": {"electronic_permittivity": null, "refractive_index": null, "principal_refractive_indices": null, "birefringence": null, "reflectance_below_the_gap": null, "electronic_polarisability_Å3_per_formula_unit": null, "electronic_permittivity_tensor": null, "born_charges_e": null}, "ground_state": {"method": "r²SCAN+rVV10", "program": "dft", "energy_above_hull_meV_per_atom": 62, "magnetic_order": "none"}, "notes_on_the_results": {"notes": ["The numbers that follow are only as calculated, and are too unsure to count as results. The response to a field didn't converge with the k-points of our usual mesh, and no finer one was run.", "Electronic permittivity ε∞, with the ions held: 39.51 in the plane of a and b and 23.79 along c, with a mean of 34.27. Well below the gap and above the vibrations, the mean gives a refractive index of 5.854, and the birefringence is 1.409, with the lower index for a field along c.", "Born charges in e, as means over directions, with their range over an element's sites: Sb +7.47 to +8.11, Si +7.64, Te −7.10 to −4.24.", "Where the gap without exact exchange is narrow or closed, as it is here, HSE06's electronic permittivity can be far off.", "Spin–orbit coupling closes the gap in r²SCAN+rVV10, so these values, which leave it out, may be far off."]}, "run_times": {"this_property": ["HSE06 single point (12 atoms, 25 k-points): 26 s on 16 vCPUs (AMD EPYC).", "HSE06 DFPT permittivity and Born charges with their ground state (12 atoms, 25 k-points): 11 min on 32 vCPUs (AMD EPYC).", "Together these used 5.7 vCPU-hours."]}}